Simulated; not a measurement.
{"formula": "TiMn", "space_group": "Fd-3m", "property": "orbital make-up of the electronic states", "method": {"name": "r²SCAN, with Löwdin's projections of the states", "program": "our DFT code", "known_error": "In our tests on 61 crystals, our DFT code and VASP agreed within 0.05 eV on a centre and 1 point on a share nine times in ten, but another choice of orbitals often changes a share by 10 to 60% of itself, and typically moves a centre by 0.1 eV, or by 0.3 for an early metal's d and 0.7 for a metal's p."}, "notes": ["Our DFT code projects the states on free atoms' orbitals, made orthogonal by Löwdin's method, and our own script averages over energy, so counts and shares are approximate.", "A shell's centre is the mean energy of the middle 80% of its filled states, over all its element's atoms, and its marks are the means around their 10% and 90% points. Its count includes its share of the bonds, so a formally empty shell has one too.", "Energies are from the Fermi level, and states are counted down to −12 eV, or −17 for Ti 3d. A shell may have gaps between its marks, so its centre is a mean and needn't be a level. Weight in a distant band can pull a mark far out, and the centre too.", "Densities of states are of both spins, and are converged to about 5%, except beside narrow peaks and in dips. Those at the Fermi level are averaged over about 0.1 eV, so beside a steep edge they take in its tail.", "The rest of the states lies in shells that aren't named, such as most elements' outer s, or in no orbital, as between the atoms. Most metals' empty p shells aren't projected on, so their neighbours' counts and shares take in part of that weight.", "The remaining notes are on the crystal's structure and ground state.", "r²SCAN can give a metal moments that are too large, or that the real one lacks, and can choose the wrong order.", "r²SCAN's large moments on Mn made several metals' volumes over 5% too large in our tests."], "caution": "The crystal's structure or ground state is in some doubt; see the notes after the results.", "values": {"filled_shells": {"Ti 3d": {"electrons_per_atom": 3.0, "centre_eV": -1.26, "lower_mark_eV": -3.1, "upper_mark_eV": -0.3}, "Mn 3d": {"electrons_per_atom": 5.5, "centre_eV": -2.79, "lower_mark_eV": -3.8, "upper_mark_eV": -1.2}}, "states_at_the_fermi_level_per_eV_per_atom": 0.88, "mean_states_per_eV_per_atom_in_ranges_from_the_fermi_level": {"−1.5 to 0 eV": 1.06, "−0.3 to 0 eV": 1.06, "0 to 0.3 eV": 0.69, "0 to 1.5 eV": 0.63}, "shares_at_the_fermi_level_percent": {"Ti 3d": 49, "Mn 3d": 19, "the rest": 32}, "states_at_the_fermi_level_per_eV_per_atom_of_its_element": {"Ti 3d": 0.86, "Mn 3d": 0.34}}, "structure": {"origin_choice": 2, "cell": {"a": 6.364}, "sites": [["Ti", "8a", 0.125, 0.125, 0.125], ["Mn", "8b", 0.375, 0.375, 0.375]], "relaxed_in": "r²SCAN", "starting_structure": "a calculated one from the Alexandria database"}, "ground_state": {"method": "r²SCAN", "program": "our DFT code", "energy_above_hull_meV_per_atom": 16, "magnetic_order": "ferrimagnetic"}, "notes_on_the_results": {"notes": ["Within 1.5 eV of the Fermi level the density of states, per eV and atom and averaged over about 0.1 eV, is highest (1.70) at −0.70 eV. It stays above half of that from −1.03 to +0.03 eV. Within 1.5 eV of the Fermi level it is lowest (0.21) at +1.40 eV.", "The remaining notes are on the crystal's structure and ground state.", "The crystal's relaxation moved far from the starting structure.", "The crystal's relaxation began in space group Imma with 4 atoms in the primitive cell, and ended within 0.03 Å of the higher symmetry of space group Fd-3m.", "The crystal lies 16 meV per atom above another structure of this formula, one built by analogy in space group Pm-3m."]}, "run_times": {"this_property": ["Our DFT code, r²SCAN single point with density of states (4 atoms, 10×10×10 k-mesh, 18×18×18 k-mesh for the density of states, spin-polarised): 50 s on 4 vCPUs (Intel Xeon)."]}}